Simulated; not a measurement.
{"formula": "TaSbO5", "space_group": "C2/c", "property": "refractive index and optical absorption", "method": {"name": "r²SCAN by independent particles, moved to HSE06's gap, without excitons, local fields, phonons or spin–orbit coupling", "program": "dft", "known_error": "In our tests on 54 crystals with direct gaps over 1.2 eV, it missed the refractive index measured below the gap by 3% on average, while Abbe numbers were about a quarter too high, and absorption near the edge was often only half the measured."}, "notes": ["If p, d or f levels of Sb form a band edge, spin–orbit coupling mixes them, which can brighten a weak or forbidden transition, though not one that parity forbids, and can shrink the spread between polarisations.", "The onsets share the error of HSE06's gap. In our tests on 35 oxides of early transition metals to which it gave over 4 eV, HSE06's gap was always wider than the measured one, mostly an edge of absorption, by 1.0 eV on average.", "Coordinates of k are in the reciprocal axes of the conventional cell.", "The remaining notes are on the crystal's structure and ground state.", "In a wide-gap oxide of Ti, V, Nb, Ta, Mo or W, the gap in r²SCAN is typically 0 to 15% below the measured edge of absorption, by our tests."], "caution": "The crystal's structure or ground state is in some doubt; see the notes after the results.", "structure": {"cell": {"a": 8.423, "b": 6.19, "c": 7.207, "beta": 115}, "sites": [["Ta", "4e", 0, 0.4673, 0.25], ["Sb", "4a", 0, 0, 0], ["O", "4e", 0, 0.1252, 0.25], ["O", "8f", 0.0129, 0.313, 0.9568], ["O", "8f", 0.2483, 0.4683, 0.3666]], "relaxed_in": "r²SCAN", "starting_structure": "a calculated one from the Alexandria database"}, "values": {"refractive_index_at_long_wavelengths": 2.03, "electronic_permittivity": 4.13, "refractive_index_at_589_nm": 2.08, "refractive_index_at_589_nm_by_polarisation": {"along c": 1.98, "along b": 2.04, "perpendicular to the bc plane": 2.2}, "birefringence_at_long_wavelengths": 0.195, "birefringence_at_589_nm": 0.215, "abbe_number": 35, "onset_of_direct_absorption_at_1_per_μm_eV": 5.13, "onset_above_band_gap_eV": 0.74, "onset_of_direct_absorption_at_10_per_μm_eV": 5.86, "direct_absorption_at_589_nm_per_μm": 0, "efficiency_of_an_ideal_solar_cell_0.5_μm_thick_by_direct_absorption_percent": 0.0}, "ground_state": {"method": "r²SCAN", "program": "dft", "energy_above_hull_meV_per_atom": 13, "magnetic_order": "none"}, "notes_on_the_results": {"notes": ["Every transition is moved up by 1.15 eV, which makes the least direct gap 4.77 eV, as in HSE06. The band gap in HSE06 is 4.40 eV, and without phonons nothing is absorbed between the two.", "The transition across r²SCAN's least direct gap, at a point near k = (0, 0.2, 0), is forbidden or nearly so: its Kane energy 2|p|²/m is under 0.01 eV. The first transition at that point whose mean Kane energy is 1 eV or more lies 1.47 eV higher.", "Direct absorption that is under 1 per μm, but can still matter in a thick piece, begins at the least direct gap of 4.77 eV.", "Some polarisation reaches 1 per μm at 5.09 eV, and at 5.34 eV all of them do, a spread of 0.25 eV. The first polarisation lies nearly perpendicular to the bc plane and the last at 6° from c, 75° apart.", "Up to 12 eV, the mean ε₂, smoothed, has a peak of 9.0 at 6.9 eV.", "The remaining notes are on the crystal's structure and ground state.", "The crystal lies 13 meV per atom above another structure of this formula, one from our own calculations in space group Cc."]}, "run_times": {"this_property": ["HSE06 single point with band energies (14 atoms, 45 k-points, bands at 7 k-points): 18 s on 16 vCPUs (AMD EPYC).", "r²SCAN single point with independent-particle optics, 2 runs (14 atoms, 128 k-points): 18 s (1 k-point for the optics, 34 empty bands) and 4.8 min (49 empty bands) on 4 vCPUs (AMD EPYC).", "Together these used 25 vCPU-minutes."]}}